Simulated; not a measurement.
{"formula": "V2RuN", "space_group": "R3m", "property": "Mössbauer parameters", "of": {"nucleus": "99Ru"}, "method": {"name": "r²SCAN", "program": "dft", "known_error": "In our tests its isomer shifts missed 11 measured ones by 0.06 mm/s on average, of a range of 1.9."}, "notes": ["The parameters are for atoms at rest. Velocities are for the γ ray of 89.4 keV. The coupling is eQVzz, for the excited level's tabulated quadrupole moment Q of +231 mb (Stone, IAEA, INDC(NDS)-0833, 2021).", "The isomer shift is against Ru metal, from the density at the nucleus by a straight line that is fitted to the measured shifts of 11 sites. Four of those are complex ions, which we calculated in salts of our own choice. We haven't compared this nucleus's calculated couplings with measured ones."], "structure": {"cell": {"a": 2.823, "c": 19.308}, "sites": [["V", "3a", 0, 0, 0], ["V", "3a", 0, 0, 0.2166], ["Ru", "3a", 0, 0, 0.4392], ["N", "3a", 0, 0, 0.6078]], "relaxed_in": "r²SCAN", "starting_structure": "a calculated one from the Alexandria database"}, "values": {"sites": {"Ru": {"isomer_shift_mm_per_s": 0.01, "quadrupole_coupling_mm_per_s": -0.42, "Vzz_1e21_V_per_m2": -5.4, "asymmetry": 0, "Vzz_axis": "along c"}}}, "ground_state": {"method": "r²SCAN", "program": "dft", "energy_above_hull_meV_per_atom": 58, "magnetic_order": "none"}, "notes_on_the_results": {"notes": ["By Löwdin's projections, Ru's d orbitals hold 7.26 electrons, and dxy + dx²−y² − (dxz + dyz)/2 − dz² is −0.16, with z along the axis of Vzz. These counts move charge from anions to cations, so they compare only between sites with like neighbours, and to about 0.03 electron. A positive imbalance makes Vzz more positive, but uneven p orbitals, which aren't counted, often outweigh it."]}, "run_times": {"this_property": ["r²SCAN single point with electric field gradients, 2 runs (4 atoms): 13 s (10,800 k-points) and 25 s (25,600 k-points) on 16 vCPUs (AMD EPYC).", "r²SCAN single point (4 atoms, 6,125 k-points): 39 s on 4 vCPUs (AMD EPYC).", "Together these used 13 vCPU-minutes."]}}